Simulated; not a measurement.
{"formula": "CaBrF", "space_group": "P4/nmm", "property": "orbital make-up of the electronic states", "method": {"name": "r²SCAN+rVV10, with Löwdin's projections of the states", "program": "our DFT code", "known_error": "In our tests on 61 crystals, our DFT code and VASP agreed within 0.05 eV on a centre and 1 point on a share nine times in ten, but another choice of orbitals often changes a share by 10 to 60% of itself, and typically moves a centre by 0.1 eV, or by 0.3 for an early metal's d and 0.7 for a metal's p."}, "notes": ["Our DFT code projects the states on free atoms' orbitals, made orthogonal by Löwdin's method, and our own script averages over energy, so counts and shares are approximate.", "A shell's centre is the mean energy of the middle 80% of its filled states, over all its element's atoms, and its marks are the means around their 10% and 90% points. Its count includes its share of the bonds, so a formally empty shell has one too.", "What a shell has below the lowest energy that is counted, as in the 2s bands of N, O and F, is left out, so its count can be short.", "Energies are from the valence-band top, and states are counted down to −12 eV. A shell may have gaps between its marks, so its centre is a mean and needn't be a level. Weight in a distant band can pull a mark far out, and the centre too.", "The shares of the highest filled and the lowest empty state are means over any states that are degenerate with them. Those within 0.3 eV can differ, since a flatter band nearby can outweigh that state.", "The rest of the states lies in shells that aren't named, such as most elements' outer s, or in no orbital, as between the atoms. Most metals' empty p shells aren't projected on, so their neighbours' counts and shares take in part of that weight.", "The empty d shell of Ca is projected on for the shares, and not for the counts.", "The d shell of Ca is wide enough to take in part of the neighbours' states, so its weight in the filled states can be too high.", "These states are calculated without spin–orbit coupling, which would split Br 4p.", "The remaining notes are on the crystal's structure and ground state.", "The gap of a halide in r²SCAN+rVV10 is typically 25 to 35% too narrow, by our tests."], "values": {"filled_shells": {"Br 4p": {"electrons_per_atom": 5.7, "centre_eV": -0.97, "lower_mark_eV": -2.1, "upper_mark_eV": -0.2}, "F 2p": {"electrons_per_atom": 5.8, "centre_eV": -3.89, "lower_mark_eV": -4.6, "upper_mark_eV": -2.9}}, "shares_within_0.3_eV_of_the_valence_band_top_percent": {"Br 4p": 92, "Ca 3d": 4, "F 2p": 3, "the rest": 1}, "shares_within_0.3_eV_of_the_conduction_band_bottom_percent": {"Ca 3d": 83, "Br 4p": 1, "the rest": 16}, "shares_of_the_highest_filled_state_percent": {"Br 4p": 87, "F 2p": 8, "Ca 3d": 4, "the rest": 2}, "shares_of_the_lowest_empty_state_percent": {"Ca 3d": 84, "the rest": 16}}, "structure": {"origin_choice": 2, "cell": {"a": 3.855, "c": 7.993}, "sites": [["Ca", "2c", 0.25, 0.25, 0.1642], ["Br", "2c", 0.25, 0.25, 0.6665], ["F", "2a", 0.75, 0.25, 0]], "relaxed_in": "r²SCAN+rVV10", "starting_structure": "a calculated one, made by putting other elements into a structure from the Materials Project or the Crystallography Open Database and relaxing it with the learned potential PET-OMat"}, "ground_state": {"method": "r²SCAN+rVV10", "program": "our DFT code", "energy_above_hull_meV_per_atom": 0, "magnetic_order": "none"}, "run_times": {"this_property": ["Our DFT code, r²SCAN+rVV10 single point with density of states, 2 runs (6 atoms, 196 k-points, 1,575-point k-mesh for the density of states): 7 to 8 s each on 16 vCPUs (Intel Xeon).", "Of these, the runs added for the analysis of the shells (methods run: r²SCAN+rVV10) used 1.9 vCPU-minutes.", "Of these, the runs added for the analysis of the band edges (methods run: r²SCAN+rVV10) used 2.1 vCPU-minutes.", "A calculation may also rest on runs that weren't added for it."]}}